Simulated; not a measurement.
{"formula": "LaNdCl6", "space_group": "P-6", "property": "effective masses", "method": {"name": "r²SCAN+rVV10 without spin–orbit coupling or phonons, as the bare bands' conductivity masses, averaged over each edge's carriers at 300 K", "program": "Our DFT code and BoltzTraP2 26.3.1"}, "notes": ["A carrier's mass is the harmonic mean over directions.", "The distance to the next band is the least at one k-point, among the states within 0.1 eV of the edge.", "A density-of-states mass gives the effective density of states at 300 K, and can lie under the conductivity mass where a band isn't parabolic.", "Real 4f levels, which are left out, can lie within the gap, and then take the place of a band edge.", "Values are capped at 50 mₑ. A heavier mass is only rough, and the interpolation's noise can make it far too light.", "The remaining notes are on the crystal's structure and ground state.", "Nd is calculated as trivalent, with its 4f electrons held in the core, so their moment and levels are left out. Its PAW file is pslibrary's, regenerated with an added f projector that was set by agreement with VASP.", "The gap in r²SCAN+rVV10 is usually too narrow, but the 4f levels that are left out, above all Pr's and Tb's, can really lie inside a wide gap, and make the real one narrower still."], "caution": "Some of these results are doubtful; see the notes after them.", "values": {"electron_mass_mₑ": "over 50", "electron_masses_by_direction_mₑ": {"in the ab plane": "over 50", "along c": "over 50"}, "electron_density_of_states_mass_mₑ": 23, "effective_density_of_conduction_states_at_300_K_per_cm3": 2.8e+21, "conduction_bottom_at": "A", "distance_to_the_next_conduction_band_eV": 0.08, "hole_mass_mₑ": 2.7, "hole_masses_by_direction_mₑ": {"in the ab plane": 3.5, "along c": 1.8}, "hole_density_of_states_mass_mₑ": 6.1, "effective_density_of_valence_states_at_300_K_per_cm3": 3.8e+20, "valence_top_at": "M", "distance_to_the_next_valence_band_eV": 0.0}, "structure": {"cell": {"a": 7.424, "c": 4.314}, "sites": [["La", "1a", 0, 0, 0], ["Nd", "1d", "1/3", "2/3", 0.5], ["Cl", "3j", 0.0552, 0.4224, 0], ["Cl", "3k", 0.2829, 0.2513, 0.5]], "relaxed_in": "r²SCAN+rVV10", "starting_structure": "a calculated one from the Open Quantum Materials Database"}, "ground_state": {"method": "r²SCAN+rVV10", "program": "our DFT code", "energy_above_hull_meV_per_atom": 2, "magnetic_order_without_4f_moments": "none"}, "notes_on_the_results": {"notes": ["Electrons, whose edge lies at A: 69 mₑ in the ab plane and 99 along c, with a harmonic mean of 77. Their density-of-states mass, with all bands and valleys, is 23.3 mₑ. At the edge's own wavevector, the next band lies 0.13 eV higher. Among the states within 0.1 eV of the edge, that vertical distance falls to about 0.08 eV.", "HSE06 puts the conduction bottom at Γ, so the electrons' masses may differ from these."], "on_the_method": {"known_error": "We have no test on bands as narrow as its electrons', whose masses depend strongly on the functional, and whose real carriers often hop as small polarons."}}, "run_times": {"this_property": ["Our DFT code, r²SCAN+rVV10 single point with band energies, 2 runs (8 atoms, 54 k-points): 16 s (bands at 48 k-points) and 25 s (bands at 67 k-points) on 4 vCPUs (Intel Xeon).", "Our DFT code, r²SCAN+rVV10 single point with band energies, 4 runs (8 atoms, 54 k-points): from 13 s (bands at 258 k-points) to 46 s (bands at 320 k-points) on 16 vCPUs (Intel Xeon), summing to 97 s.", "BoltzTraP2, band interpolation and Boltzmann transport (8 atoms, 11 bands, 599 irreducible k-points): 35 s on 4 vCPUs (AMD EPYC).", "Together these used 31 vCPU-minutes."]}}